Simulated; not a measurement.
{"formula": "Sr2IF3", "space_group": "C2/m", "property": "effective masses", "method": {"name": "r²SCAN without spin–orbit coupling or phonons, as the bare bands' conductivity masses, averaged over each edge's carriers at 300 K", "program": "The DFT code and BoltzTraP2 26.3.1", "known_error": "In our tests against HSE06 with spin–orbit coupling, r²SCAN's mean masses were 8% off for the electrons of 12 semiconductors and 13% off for the holes of nine, which were mostly too light."}, "notes": ["A carrier's mass is the harmonic mean over directions.", "The distance to the next band is the least at one k-point, among the states within 0.1 eV of the edge.", "A density-of-states mass gives the effective density of states at 300 K, and can lie under the conductivity mass where a band isn't parabolic.", "Spin–orbit coupling on its heavy atoms can change the masses markedly.", "Values are capped at 50 mₑ. A heavier mass is only rough, and the interpolation's noise can make it far too light.", "Coordinates of k are in the reciprocal axes of the conventional cell.", "The remaining notes are on the crystal's structure and ground state.", "The gap of a halide in r²SCAN is typically 25 to 35% too narrow, by our tests.", "With spin–orbit coupling a gap in r²SCAN is usually too narrow, so it needn't be nearer the real one than the gap without."], "structure": {"cell": {"a": 14.877, "b": 4.155, "c": 9.273, "beta": 112.56}, "sites": [["Sr", "4i", 0.0135, 0, 0.2301], ["Sr", "4i", 0.3325, 0, 0.3971], ["I", "4i", 0.3556, 0, 0.928], ["F", "4i", 0.1151, 0, 0.6813], ["F", "4i", 0.1767, 0, 0.4346], ["F", "4i", 0.4763, 0, 0.6387]], "relaxed_in": "r²SCAN", "starting_structure": "a calculated one from the Alexandria database"}, "values": {"electron_mass_mₑ": 0.78, "electron_masses_by_direction_mₑ": {"along b": 0.52, "at 7° from [101]": 0.99, "at 21° from [10−1]": 1.1}, "electron_density_of_states_mass_mₑ": 0.7, "effective_density_of_conduction_states_at_300_K_per_cm3": 1.5e+19, "conduction_bottom_at": "Γ", "distance_to_the_next_conduction_band_eV": 0.51, "hole_mass_mₑ": 1.2, "hole_masses_by_direction_mₑ": {"along b": 0.51, "along a": 1.6, "normal to the ab plane": "over 50"}, "hole_density_of_states_mass_mₑ": 3.7, "effective_density_of_valence_states_at_300_K_per_cm3": 1.8e+20, "valence_top_at": "zone-boundary point k = (1, 0, 0)", "distance_to_the_next_valence_band_eV": 0.05}, "ground_state": {"method": "r²SCAN", "program": "dft", "energy_above_hull_meV_per_atom": 57, "magnetic_order": "none"}, "notes_on_the_results": {"notes": ["Holes, whose edge lies at the zone-boundary point k = (1, 0, 0): 0.51 mₑ along b, 1.61 along a and over 360 normal to the ab plane, with a harmonic mean of 1.17. Their density-of-states mass, with all bands and valleys, is 3.71 mₑ. At the edge's own wavevector, the next band lies 0.33 eV lower. Among the states within 0.1 eV of the edge, that vertical distance falls to about 0.05 eV."]}, "run_times": {"this_property": ["r²SCAN single point with band energies, 2 runs (12 atoms, 36 k-points): 11 s (bands at 42 k-points) and 12 s (bands at 58 k-points) on 4 vCPUs (AMD EPYC).", "r²SCAN single point with band energies, 4 runs (12 atoms, 36 k-points): from 6 s (bands at 296 k-points) to 8 s (bands at 320 k-points) on 16 vCPUs (AMD EPYC), summing to 27 s.", "BoltzTraP2, band interpolation and Boltzmann transport (12 atoms, 4 bands, 612 irreducible k-points): 35 s on 4 vCPUs (AMD EPYC).", "Together these used 11 vCPU-minutes."]}}